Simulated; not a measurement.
{"formula": "Pb2(CO3)Br2", "space_group": "P4/mbm", "property": "refractive index and optical absorption", "method": {"name": "r²SCAN with spin–orbit coupling, by independent particles, with the shift that would give HSE06's gap without the coupling, and without excitons, local fields or phonons", "program": "dft", "known_error": "In our tests it missed 15 measured gaps of compounds of Tl, Pb or Bi by 0.4 eV on average, mostly too low, and eight refractive indices were 4% too high."}, "notes": ["Each transition is smeared by 0.1 eV, which limits how well an onset is placed.", "In our tests on five halides of Tl or Pb, HSE06's gap with the coupling was 0.4 to 1.0 eV narrower than the measured one.", "The remaining notes are on the crystal's structure and ground state.", "The gap in r²SCAN is typically 20 to 30% too narrow, by our tests.", "With spin–orbit coupling a gap in r²SCAN is usually too narrow, so it needn't be nearer the real one than the gap without."], "structure": {"cell": {"a": 8.369, "c": 9.151}, "sites": [["Pb", "8k", 0.162, 0.662, 0.2498], ["C", "4g", 0.3243, 0.8243, 0], ["O", "4g", 0.2139, 0.7139, 0], ["O", "8k", 0.3735, 0.8735, 0.1243], ["Br", "4e", 0, 0, 0.2314], ["Br", "4h", 0.3485, 0.8485, 0.5]], "relaxed_in": "r²SCAN", "starting_structure": "a measured one from the Crystallography Open Database"}, "values": {"refractive_index_at_long_wavelengths": 2.25, "electronic_permittivity": 5.05, "refractive_index_at_589_nm": 2.37, "refractive_index_at_589_nm_by_polarisation": {"across c": 2.4, "along c": 2.33}, "birefringence_at_long_wavelengths": 0.047, "birefringence_at_589_nm": 0.072, "abbe_number": 13, "onset_of_direct_absorption_at_1_per_μm_eV": 3.42, "onset_above_band_gap_eV": 0.22, "onset_of_direct_absorption_at_10_per_μm_eV": 3.78, "direct_absorption_at_589_nm_per_μm": 0, "efficiency_of_an_ideal_solar_cell_0.5_μm_thick_by_direct_absorption_percent": 1.6}, "ground_state": {"method": "r²SCAN", "program": "dft", "energy_above_hull_meV_per_atom": 0, "magnetic_order": "none"}, "notes_on_the_results": {"notes": ["Every transition is moved up by 0.50 eV, which without the coupling would make the least direct gap 3.73 eV, as in HSE06. The coupling narrows r²SCAN's least direct gap by 0.53 eV, to 2.70 eV, which the shift makes 3.20 eV. It narrows r²SCAN's band gap by 0.53 eV, and the same change turns the 3.73 eV in HSE06 into 3.20 eV.", "Some polarisation reaches 1 per μm at 3.40 eV, and at 3.48 eV all of them do, a spread of 0.09 eV. By axis, it is first reached at 3.40 eV across c and 3.48 eV along c.", "Up to 10 eV, the mean ε₂, smoothed by 0.1 eV, has a peak of 7.0 at 4.9 eV.", "Without the coupling, by the same functional and shift, absorption would reach 1 per μm at 4.12 eV, which is 0.39 eV above its band gap of 3.73 eV; the spread between polarisations would be 0.08 eV; the index at 589 nm would be 2.28; the Abbe number would be 17.3; a film's efficiency would be 0.0%."]}, "run_times": {"this_property": ["r²SCAN single point (32 atoms, 64 k-points): 12 s on 16 vCPUs (AMD EPYC).", "HSE06 single point with band energies (32 atoms, 8 k-points, bands at 4 k-points): 27 s on 16 vCPUs (AMD EPYC).", "r²SCAN+SOC single point with band energies (32 atoms, 3×3×3 k-mesh, with a search for the band edges over many further k-points): 27 s on 16 vCPUs (AMD EPYC).", "r²SCAN+SOC single point with independent-particle optics (32 atoms, 32 k-points, 864-point k-mesh for the optics, 502 bands): 13 min on 16 vCPUs (AMD EPYC).", "r²SCAN single point with independent-particle optics (32 atoms, 32 k-points, 864-point k-mesh for the optics, 251 bands): 1.9 min on 16 vCPUs (AMD EPYC).", "r²SCAN single point with independent-particle optics (32 atoms, 36 k-points, 18-point k-mesh for the optics, 251 bands, k·p interpolation between the k-points): 2.9 min on 4 vCPUs (AMD EPYC).", "Together these used 4.5 vCPU-hours."]}}